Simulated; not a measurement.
{"formula": "RbNaOsO4", "space_group": "I-4", "property": "relaxed structure and formation energy", "method": {"name": "r²SCAN", "program": "dft", "known_error": "On oxides and halides in our tests, it missed measured formation enthalpies by 0.07 eV per atom and volumes by 1% on average. Its competing phases and elements may have used any of our builds. Put on one zero, their energies agreed within 0.13 meV per atom in nine of ten, but about one magnetic run in fifty ended in another state."}, "notes": ["A learned potential took the relaxation's first steps, and DFT finished it. No distortion of lower symmetry was looked for, except any that an order of spins or orbitals brings, so the crystal may be unstable against one.", "The values with spin–orbit coupling rest on a further run, with no atom moved. All the others leave it out.", "The hull is built from a list of measured and predicted phases of these elements, in the same method. Most of those were relaxed by a learned potential and then loosely by DFT, which in a few left the potential's cell as it was.", "In our tests the cohesive energies of 22 transition metals missed by 0.4 eV per atom on average, and a compound carries its elements' errors in proportion.", "The formation energy is relative to bcc Rb, bcc Na, hcp Os and O₂ molecules.", "Our list of phases has no other structure of this formula, so none was compared.", "The gap in r²SCAN is typically 20 to 30% too narrow, by our tests."], "structure": {"cell": {"a": 6.183, "c": 7.692}, "sites": [["Rb", "2a", 0, 0, 0], ["Na", "2b", 0, 0, 0.5], ["Os", "2c", 0, 0.5, 0.25], ["O", "8g", 0.1391, 0.2661, 0.3232]], "relaxed_in": "r²SCAN", "before_relaxation": {"source": "a calculated one from the Alexandria database", "space_group": "I-4", "cell": {"a": 6.277, "c": 7.907}, "sites": [["Rb", "2a", 0, 0, 0], ["Na", "2b", 0, 0, 0.5], ["Os", "2c", 0, 0.5, 0.25], ["O", "8g", 0.135, 0.2644, 0.3223]]}}, "values": {"formation_energy_eV_per_atom": -1.453, "energy_above_hull_meV_per_atom": 95, "cohesive_energy_eV_per_atom": 4.5, "band_gap_eV": 1.48, "gap_is_direct": false, "least_direct_gap_eV": 1.63, "density_g_per_cm3": 4.1, "volume_Å3_per_atom": 21.01, "magnetic_order": "none", "formation_energy_with_spin_orbit_eV_per_atom": -1.457, "band_gap_with_spin_orbit_eV": 1.45, "least_direct_gap_with_spin_orbit_eV": 1.58, "dimensions_of_bonding": 3, "is_polar": false, "nearest_neighbours_Å": {"Os–O": 1.77, "Na–O": 2.3, "Rb–O": 2.99}, "neighbours": {"Rb": "8 O (4 at 2.99 and 4 at 3.10 Å)", "Na": "4 O at 2.30 Å [NaO₄ tetrahedron]", "Os": "4 O at 1.77 Å [OsO₄, with angles of 96 and 143°]", "O": "1 Os at 1.77 Å, 1 Na at 2.30 Å and 2 Rb at 2.99 and 3.10 Å"}, "shortest_distances_of_other_pairs_Å": {"Rb–Os": 3.64, "Na–Os": 3.64, "Rb–Na": 3.85}, "lowest_mixture_of_other_formulas": [{"formula": "Rb3NaOs2O9", "space_group": "P6_3/mmc", "share_of_atoms": 0.429, "formation_energy_eV_per_atom": -1.547, "structure_is_by_analogy": true}, {"formula": "Na3OsO4", "space_group": "P2/c", "share_of_atoms": 0.229, "formation_energy_eV_per_atom": -1.6, "structure_is_by_analogy": true}, {"formula": "Rb2OsO4", "space_group": "Cmc2_1", "share_of_atoms": 0.2, "formation_energy_eV_per_atom": -1.563, "structure_is_from": "our own calculations"}, {"formula": "NaOsO3", "space_group": "P2_1/m", "share_of_atoms": 0.143, "formation_energy_eV_per_atom": -1.445, "structure_is_from": "our own calculations"}], "energy_above_that_mixture_meV_per_atom": 95}, "notes_on_the_results": {"notes": ["Through its 4 O, Na shares corners with 4 Os. Through its 4 O, Os shares corners with 4 Na. That count leaves out Rb.", "No moments survive from a start with parallel spins.", "The band gap is indirect, from the zone-boundary point k = (0.5, 0.5, 0) to the zone-boundary point k = (0, 0, 1). The least direct gap lies at the zone-boundary point k = (0, 0, 1). Here k is in the reciprocal axes of the conventional cell."]}, "run_times": {"relaxation_and_ground_state": ["The learned potential PET-MAD, first guess at the structure, which DFT may not use (7 atoms): 9 s on 4 vCPUs (AMD EPYC).", "r²SCAN single point, 3 runs (7 atoms): from 3 s (4×4×4 k-mesh) to 16 s (4×4×4 k-mesh, spin-polarised) on 4 vCPUs, summing to 31 s.", "r²SCAN relaxation (7 atoms, 4×4×4 k-mesh, 5 steps): 9 s on 4 vCPUs (Intel Xeon).", "r²SCAN single point with band energies, 3 runs (7 atoms, 4×4×4 k-mesh): from 4 s (bands at 29 k-points) to 16 s (bands at 75 k-points) on 4 vCPUs, summing to 29 s.", "r²SCAN+SOC single point with band energies (7 atoms, 4×4×4 k-mesh, bands at 10 k-points): 7 s on 4 vCPUs (AMD EPYC).", "Together these used 5.7 vCPU-minutes."]}}